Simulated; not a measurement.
{"formula": "ZrHSeI", "space_group": "R3m", "property": "orbital make-up of the electronic states", "method": {"name": "r²SCAN+rVV10, with Löwdin's projections of the states", "program": "our DFT code", "known_error": "In our tests on 61 crystals, our DFT code and VASP agreed within 0.05 eV on a centre and 1 point on a share nine times in ten, but another choice of orbitals often changes a share by 10 to 60% of itself, and typically moves a centre by 0.1 eV, or by 0.3 for an early metal's d and 0.7 for a metal's p."}, "notes": ["Our DFT code projects the states on free atoms' orbitals, made orthogonal by Löwdin's method, and our own script averages over energy, so counts and shares are approximate.", "A shell's centre is the mean energy of the middle 80% of its filled states, over all its element's atoms, and its marks are the means around their 10% and 90% points. Its count includes its share of the bonds, so a formally empty shell has one too.", "Energies are from the valence-band top, and states are counted down to −12 eV, or −17 for Zr 4d, Se 4p and I 5p. A shell may have gaps between its marks, so its centre is a mean and needn't be a level. Weight in a distant band can pull a mark far out, and the centre too.", "The shares of the highest filled and the lowest empty state are means over any states that are degenerate with them. Those within 0.3 eV can differ, since a flatter band nearby can outweigh that state.", "The rest of the states lies in shells that aren't named, such as most elements' outer s, or in no orbital, as between the atoms. Most metals' empty p shells aren't projected on, so their neighbours' counts and shares take in part of that weight.", "These states are calculated without spin–orbit coupling, which would split I 5p and Se 4p.", "The remaining notes are on the crystal's structure and ground state.", "The gap in r²SCAN+rVV10 is typically 20 to 30% too narrow, by our tests."], "structure": {"cell": {"a": 3.689, "c": 21.214}, "sites": [["Zr", "3a", 0, 0, 0], ["H", "3a", 0, 0, 0.3394], ["Se", "3a", 0, 0, 0.5874], ["I", "3a", 0, 0, 0.7667]], "relaxed_in": "r²SCAN+rVV10", "starting_structure": "a calculated one from the Alexandria database"}, "values": {"filled_shells": {"Zr 4d": {"electrons_per_atom": 2.9, "centre_eV": -3.06, "lower_mark_eV": null, "upper_mark_eV": -1.3}, "H 1s": {"electrons_per_atom": 1.2, "centre_eV": -4.64, "lower_mark_eV": -6.0, "upper_mark_eV": -1.5}, "Se 4p": {"electrons_per_atom": 4.5, "centre_eV": -2.01, "lower_mark_eV": -4.1, "upper_mark_eV": -0.9}, "I 5p": {"electrons_per_atom": 5.1, "centre_eV": -3.18, "lower_mark_eV": -5.3, "upper_mark_eV": -1.5}}, "shares_within_0.3_eV_of_the_valence_band_top_percent": {"Se 4p": 68, "H 1s": 13, "Zr 4d": 10, "I 5p": 6, "the rest": 3}, "shares_within_0.3_eV_of_the_conduction_band_bottom_percent": {"Zr 4d": 72, "I 5p": 13, "Se 4p": 8, "H 1s": 1, "the rest": 7}, "shares_of_the_highest_filled_state_percent": {"Se 4p": 61, "H 1s": 18, "Zr 4d": 10, "I 5p": 8, "the rest": 3}, "shares_of_the_lowest_empty_state_percent": {"Zr 4d": 73, "I 5p": 11, "Se 4p": 9, "the rest": 6}}, "ground_state": {"method": "r²SCAN+rVV10", "program": "our DFT code", "energy_above_hull_meV_per_atom": 0, "magnetic_order": "none"}, "notes_on_the_results": {"notes": ["Part of Zr 4d lies far down, among the s bands, which pull its lower mark down to −8.1 eV, so that isn't given as a value."]}, "run_times": {"this_property": ["Our DFT code, r²SCAN+rVV10 single point with density of states (4 atoms, 8×8×8 k-mesh, 18×18×18 k-mesh for the density of states): 11 s on 16 vCPUs (AMD EPYC)."]}}